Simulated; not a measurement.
{"formula": "Ta5Nb4Au2", "space_group": "P-1", "property": "electric field gradients and quadrupole couplings", "method": {"name": "r²SCAN", "program": "dft", "known_error": "These runs use's own PAW data, which differ from the ground state's."}, "notes": ["The gradients are for atoms at rest. Vzz is the tensor's principal value of largest size. A coupling is the size of eQVzz/h, for the isotope's tabulated quadrupole moment Q (Stone, IAEA, INDC(NDS)-0833, 2021). A site's number counts its element's sites in the structure's order.", "Spin–orbit coupling is left out, which can move the gradients at and beside Ta and Au. In our tests it moved some heavy elements' by next to nothing, and Bi's in Bi₂Se₃ by over half."], "values": {"sites": {"Ta1": {"Vzz_1e21_V_per_m2": 26.5, "asymmetry": 0.37, "isotope": "181Ta", "quadrupole_coupling_size_MHz": 2030, "highest_NQR_line_MHz": 429}, "Ta2": {"Vzz_1e21_V_per_m2": 17.3, "asymmetry": 0.1, "isotope": "181Ta", "quadrupole_coupling_size_MHz": 1325, "highest_NQR_line_MHz": 284}, "Ta3": {"Vzz_1e21_V_per_m2": 16.4, "asymmetry": 0.24, "isotope": "181Ta", "quadrupole_coupling_size_MHz": 1256, "highest_NQR_line_MHz": 268}, "Nb1": {"Vzz_1e21_V_per_m2": 7.45, "asymmetry": 0.13, "isotope": "93Nb", "quadrupole_coupling_size_MHz": 57.6, "highest_NQR_line_MHz": 9.59}, "Nb2": {"Vzz_1e21_V_per_m2": -5.56, "asymmetry": 0.69, "isotope": "93Nb", "quadrupole_coupling_size_MHz": 43.0, "highest_NQR_line_MHz": 6.89}, "Au": {"Vzz_1e21_V_per_m2": 7.98, "asymmetry": 0.37, "Vzz_axis": "along a (towards a neighbouring Au)", "isotope": "197Au", "quadrupole_coupling_size_MHz": 105, "highest_NQR_line_MHz": 53.9}}}, "structure": {"cell": {"a": 2.817, "b": 7.18, "c": 9.807, "alpha": 91.64, "beta": 95.11, "gamma": 97.63}, "sites": [["Ta", "1a", 0, 0, 0], ["Ta", "2i", 0.2545, 0.4529, 0.3692], ["Ta", "2i", 0.4521, 0.099, 0.2692], ["Nb", "2i", 0.1007, 0.823, 0.459], ["Nb", "2i", 0.1664, 0.6426, 0.9089], ["Au", "2i", 0.3747, 0.2733, 0.814]], "relaxed_in": "r²SCAN", "starting_structure": "a calculated one from the Alexandria database"}, "ground_state": {"method": "r²SCAN", "program": "dft", "energy_above_hull_meV_per_atom": 75, "magnetic_order": "none"}, "notes_on_the_results": {"notes": ["By Löwdin's projections in the DFT code, Au's d orbitals hold 9.49 electrons, and dxy + dx²−y² − (dxz + dyz)/2 − dz² is −0.07, with z along the axis of Vzz. These counts move charge from anions to cations, so they compare only between sites with like neighbours, and to about 0.03 electron. A positive imbalance makes Vzz more positive, but uneven p orbitals, which aren't counted, often outweigh it.", "The gradient at Au is less sure than the known error says. Those of linear gold(I) were 11 to 38% too small, and those of square-planar gold(III) up to 1.9 mm/s off, most of all where the measured one is near zero.", "At Ta1, Ta2, Ta3, Nb1 and Nb2, a coarser mesh of k-points may change the gradient by up to a quarter, or by 0.04 × 10²¹ V/m² where it is small."]}, "run_times": {"this_property": ["r²SCAN single point with electric field gradients (11 atoms, 1,064 k-points): 2.8 min on 16 vCPUs (Intel Xeon).", "r²SCAN single point with electric field gradients on a coarser k-mesh as a check (11 atoms, 540 k-points): 1.9 min on 4 vCPUs (Intel Xeon).", "r²SCAN single point (11 atoms, 540 k-points): 29 s on 16 vCPUs (AMD EPYC).", "Together these used 61 vCPU-minutes."]}}